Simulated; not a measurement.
{"formula": "Ag2ZnSiS4", "space_group": "Pmn2_1", "property": "electric field gradients and quadrupole couplings", "method": {"name": "r²SCAN", "program": "dft", "known_error": "In our tests on 74 crystals, 83 quadrupole couplings of various elements lay typically 10% from the measured ones, and within 25% four times in five, though small ones can be far off."}, "notes": ["The gradients are for atoms at rest. Vzz is the tensor's principal value of largest size. A coupling is the size of eQVzz/h, for the isotope's tabulated quadrupole moment Q (Stone, IAEA, INDC(NDS)-0833, 2021). A site's number counts its element's sites in the structure's order.", "The remaining notes are on the crystal's structure and ground state.", "r²SCAN puts Cu's and Ag's filled d levels too high, so such a compound's gap is typically 0.6 to 1.1 eV too narrow, and can close."], "caution": "Some of these results are doubtful; see the notes after them.", "values": {"sites": {"Ag": {"Vzz_1e21_V_per_m2": 5.71, "asymmetry": 0.67}, "Zn": {"Vzz_1e21_V_per_m2": 1.53, "asymmetry": 0.56, "Vzz_axis": "at 72° to its shortest bond (to S)", "isotope": "67Zn", "quadrupole_coupling_size_MHz": 4.5, "highest_NQR_line_MHz": 1.28}, "Si": {"Vzz_1e21_V_per_m2": 0.43, "asymmetry": 0.9}, "S1": {"Vzz_1e21_V_per_m2": 10.4, "asymmetry": 1.0, "isotope": "33S", "quadrupole_coupling_size_MHz": 17.4, "highest_NQR_line_MHz": 10.1}, "S2": {"Vzz_1e21_V_per_m2": 11.2, "asymmetry": 0.76, "isotope": "33S", "quadrupole_coupling_size_MHz": 18.8, "highest_NQR_line_MHz": 10.3}, "S3": {"Vzz_1e21_V_per_m2": 8.83, "asymmetry": 0.53, "isotope": "33S", "quadrupole_coupling_size_MHz": 14.8, "highest_NQR_line_MHz": 7.74}}}, "structure": {"cell": {"a": 7.321, "b": 7.045, "c": 6.444}, "sites": [["Ag", "4b", 0.2395, 0.1662, 0], ["Zn", "2a", 0, 0.3614, 0.4809], ["Si", "2a", 0, 0.6637, 0.9849], ["S", "2a", 0, 0.3909, 0.8452], ["S", "2a", 0, 0.6522, 0.3152], ["S", "4b", 0.2387, 0.8196, 0.8904]], "relaxed_in": "r²SCAN", "starting_structure": "a calculated one from the Open Quantum Materials Database"}, "ground_state": {"method": "r²SCAN", "program": "dft", "energy_above_hull_meV_per_atom": 14, "magnetic_order": "none"}, "notes_on_the_results": {"notes": ["Where the asymmetry is near 1, Vzz's sign and axis say little.", "The remaining notes are on the crystal's structure and ground state.", "The crystal lies 14 meV per atom above another structure of this formula, one from the Materials Project in space group Pc."]}, "run_times": {"this_property": ["r²SCAN single point with electric field gradients (16 atoms, 120 k-points): 18 s on 4 vCPUs (AMD EPYC)."]}}